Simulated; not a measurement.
{"formula": "LaMnRuGe2", "space_group": "I-4m2", "property": "Bader charges", "method": {"name": "r²SCAN, with Bader's analysis of the density", "program": "our DFT code", "known_error": "In our tests on over 100 crystals, our DFT code's and VASP's mean charges of an element differed by 0.01 e in the median, and by about 0.3 e at most, in perchlorates, where our DFT code's match a calculation with all the electrons."}, "notes": ["A Bader charge is not an oxidation state: in a salt it's usually smaller, and in an alloy it also counts how the atoms share the space.", "Our own script averages the atoms' charges, and gives any maximum of the density on a bond between two like atoms of a non-metal or metalloid to those atoms.", "Electrons between the atoms, as in an electride, count as an atom's unless the density has a maximum there.", "The remaining notes are on the crystal's structure and ground state.", "r²SCAN can give a metal moments that are too large, or that the real one lacks, and can choose the wrong order."], "values": {"mean_charges_e": {"La": 1.51, "Mn": 0.52, "Ru": -0.66, "Ge": -0.68}, "mean_basin_volumes_Å3": {"La": 21.5, "Mn": 13.1, "Ru": 20.1, "Ge": 19.8}}, "structure": {"cell": {"a": 4.141, "c": 10.987}, "sites": [["La", "2a", 0, 0, 0], ["Mn", "2c", 0, 0.5, 0.25], ["Ru", "2d", 0, 0.5, 0.75], ["Ge", "4e", 0, 0, 0.3752]], "relaxed_in": "r²SCAN", "starting_structure": "a calculated one from the Open Quantum Materials Database"}, "ground_state": {"method": "r²SCAN", "program": "our DFT code", "energy_above_hull_meV_per_atom": 17, "magnetic_order": "ferromagnetic"}, "run_times": {"this_property": ["Our DFT code, r²SCAN single point with Bader charges (5 atoms, 1,152 k-points, spin-polarised): 67 s on 4 vCPUs (AMD EPYC)."]}}